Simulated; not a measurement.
{"formula": "RbSn2(AsO4)3", "space_group": "R-3c", "property": "electric field gradients and quadrupole couplings", "method": {"name": "r²SCAN", "program": "dft", "known_error": "In our tests on 74 crystals, 83 quadrupole couplings of various elements lay typically 10% from the measured ones, and within 25% four times in five, though small ones can be far off."}, "notes": ["The gradients are for atoms at rest. Vzz is the tensor's principal value of largest size. A coupling is the size of eQVzz/h, for the isotope's tabulated quadrupole moment Q (Stone, IAEA, INDC(NDS)-0833, 2021). A site's number counts its element's sites in the structure's order.", "Spin–orbit coupling is left out, which can move the gradients at and beside Sn. In our tests it moved some heavy elements' by next to nothing, and Bi's in Bi₂Se₃ by over half.", "The remaining notes are on the crystal's structure and ground state.", "The gap in r²SCAN is typically 20 to 30% too narrow, by our tests."], "caution": "The crystal's structure or ground state is in some doubt; see the notes after the results.", "values": {"sites": {"Rb": {"Vzz_1e21_V_per_m2": -8.21, "asymmetry": 0.0, "isotope": "87Rb", "quadrupole_coupling_size_MHz": 26.5, "highest_NQR_line_MHz": 13.2}, "Sn": {"Vzz_1e21_V_per_m2": -1.35, "asymmetry": 0.0}, "As": {"Vzz_1e21_V_per_m2": -1.15, "asymmetry": 0.52, "Vzz_axis": "at 54° to its shortest bond (to O)", "isotope": "75As", "quadrupole_coupling_size_MHz": 8.63, "highest_NQR_line_MHz": 4.51}, "O1": {"Vzz_1e21_V_per_m2": 15.6, "asymmetry": 0.18, "isotope": "17O", "quadrupole_coupling_size_MHz": 9.65, "highest_NQR_line_MHz": 2.88}, "O2": {"Vzz_1e21_V_per_m2": 14.3, "asymmetry": 0.3, "isotope": "17O", "quadrupole_coupling_size_MHz": 8.86, "highest_NQR_line_MHz": 2.61}}}, "structure": {"cell": {"a": 8.787, "c": 24.876}, "sites": [["Rb", "6b", 0, 0, 0], ["Sn", "12c", 0, 0, 0.1512], ["As", "18e", 0.2797, 0, 0.25], ["O", "36f", 0.0344, 0.1929, 0.9012], ["O", "36f", 0.0754, 0.2183, 0.1968]], "relaxed_in": "r²SCAN", "starting_structure": "a calculated one from the Materials Cloud three-dimensional crystals database, as copied in the data set Massive Atomic Diversity"}, "ground_state": {"method": "r²SCAN", "program": "dft", "energy_above_hull_meV_per_atom": 11, "magnetic_order": "none"}, "notes_on_the_results": {"notes": ["By Löwdin's projections, As's p orbital along the axis of Vzz holds 0.66 electrons, and the two across it 0.65 each on average. These counts move charge from anions to cations, so they compare only between sites with like neighbours, and to about 0.03 electron. In our tests an imbalance of under 0.2 electron followed the gradient poorly.", "The remaining notes are on the crystal's structure and ground state.", "The crystal lies 11 meV per atom above another structure of this formula, one built by analogy with a form of RbSn₂P₃O₁₂, in space group R-3."]}, "run_times": {"this_property": ["r²SCAN single point with electric field gradients (36 atoms, 108 k-points): 12 s on 16 vCPUs (AMD EPYC).", "r²SCAN single point (36 atoms, 108 k-points): 19 s on 16 vCPUs (AMD EPYC).", "Together these used 8.3 vCPU-minutes."]}}